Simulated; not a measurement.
{"formula": "CaMgPdGe2", "space_group": "I-4m2", "property": "orbital make-up of the electronic states", "method": {"name": "r²SCAN, with Löwdin's projections of the states", "program": "our DFT code", "known_error": "In our tests on 61 crystals, our DFT code and VASP agreed within 0.05 eV on a centre and 1 point on a share nine times in ten, but another choice of orbitals often changes a share by 10 to 60% of itself, and typically moves a centre by 0.1 eV, or by 0.3 for an early metal's d and 0.7 for a metal's p."}, "notes": ["Our DFT code projects the states on free atoms' orbitals, made orthogonal by Löwdin's method, and our own script averages over energy, so counts and shares are approximate.", "A shell's centre is the mean energy of the middle 80% of its filled states, over all its element's atoms, and its marks are the means around their 10% and 90% points. Its count includes its share of the bonds, so a formally empty shell has one too.", "Energies are from the Fermi level, and states are counted down to −12 eV, or −17 for Ge 4s and Ge 4p. A shell may have gaps between its marks, so its centre is a mean and needn't be a level. Weight in a distant band can pull a mark far out, and the centre too.", "Densities of states are of both spins, and are converged to about 5%, except beside narrow peaks and in dips. Those at the Fermi level are averaged over about 0.1 eV, so beside a steep edge they take in its tail.", "The rest of the states lies in shells that aren't named, such as most elements' outer s, or in no orbital, as between the atoms. Most metals' empty p shells aren't projected on, so their neighbours' counts and shares take in part of that weight.", "The empty d shell of Ca is projected on for the shares, and not for the counts.", "The d shell of Ca is wide enough to take in part of the neighbours' states, so its weight at the Fermi level can be too high."], "structure": {"cell": {"a": 4.17, "c": 11.229}, "sites": [["Ca", "2a", 0, 0, 0], ["Mg", "2c", 0, 0.5, 0.25], ["Pd", "2d", 0, 0.5, 0.75], ["Ge", "4e", 0, 0, 0.392]], "relaxed_in": "r²SCAN", "starting_structure": "a calculated one from the Alexandria database"}, "values": {"filled_shells": {"Pd 4d": {"electrons_per_atom": 9.4, "centre_eV": -3.1, "lower_mark_eV": -4.2, "upper_mark_eV": -1.5}, "Ge 4s": {"electrons_per_atom": 1.5, "centre_eV": -8.71, "lower_mark_eV": -10.4, "upper_mark_eV": -3.7}, "Ge 4p": {"electrons_per_atom": 3.6, "centre_eV": -2.6, "lower_mark_eV": -5.6, "upper_mark_eV": -0.5}}, "states_at_the_fermi_level_per_eV_per_atom": 0.27, "mean_states_per_eV_per_atom_in_ranges_from_the_fermi_level": {"−1.5 to 0 eV": 0.53, "−0.3 to 0 eV": 0.37, "0 to 0.3 eV": 0.22, "0 to 1.5 eV": 0.21}, "shares_at_the_fermi_level_percent": {"Ge 4p": 53, "Pd 4d": 18, "Ca 3d": 15, "Ge 4s": 4, "the rest": 9}, "states_at_the_fermi_level_per_eV_per_atom_of_its_element": {"Ca 3d": 0.2, "Pd 4d": 0.24, "Ge 4s": 0.027, "Ge 4p": 0.35}}, "ground_state": {"method": "r²SCAN", "program": "our DFT code", "energy_above_hull_meV_per_atom": 12, "magnetic_order": "none"}, "notes_on_the_results": {"notes": ["Within 1.5 eV of the Fermi level the density of states, per eV and atom and averaged over about 0.1 eV, is highest (0.63) at −0.75 eV. Within 1.5 eV of the Fermi level it is lowest (0.19) at +1.30 eV."]}, "run_times": {"this_property": ["Our DFT code, r²SCAN single point with density of states, 2 runs (5 atoms, 9×9×9 k-mesh, 17×17×17 k-mesh for the density of states): 53 to 59 s each on 4 vCPUs (AMD EPYC).", "Of these, the runs added for the analysis of the shells (methods run: r²SCAN) used 3.9 vCPU-minutes.", "Of these, the runs added for the analysis of the Fermi level (methods run: r²SCAN) used 3.5 vCPU-minutes.", "A calculation may also rest on runs that weren't added for it."]}}